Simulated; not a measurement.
{"property": "hyperfine couplings of a paramagnetic defect, as ESR and ENDOR would see them", "host": "4H-SiC", "formula": "SiC", "defect": "B on a site of Si next to Be on a site of Si", "symbol": "B_Si–Be_Si", "charge": 0, "spin_S": "1/2", "lies_on": "the hexagonal site of Si and the hexagonal site of Si", "method": "Every coupling is calculated by DFT, and not measured, in the plane-wave PAW program VASP 6.6.1 (a patched build), with the tensors as in Szász, Hornos, Marsman and Gali (Phys. Rev. B 88, 075202). Each is under its method's name: the screened hybrid HSE06; DD-PBE0, an unscreened hybrid with a share of 1/ε∞ = 0.151 of exact exchange (with ε∞ from r²SCAN in our DFT code); the meta-GGA r²SCAN; or the GGA PBEsol. With less exact exchange a trapped carrier tends to spread further. The cell has 160 sites, on r²SCAN's lattice from our DFT code, with the Γ point alone, a cutoff of 400 eV and the PAW files B, Be_sv, C and Si_GW. The starting structure and the spin came from an earlier search over sites, shapes and spins, in r²SCAN and HSE06 in our DFT code. HSE06 relaxed it at that spin, aiming at forces under 0.05 eV/Å. Each method was then made self-consistent at that one structure and spin, from HSE06's orbitals. To show the one k-point's error, which is probably smaller in the hybrids, PBEsol was also run on a 2×2×2 Monkhorst–Pack mesh. The contact term includes VASP's perturbative term for the core's polarisation at B and C, which VASP finds with a GGA's potential in every method. It leaves out the frozen core's polarisation at Si. The calculation is scalar-relativistic, with no spin–orbit coupling, and so has no g shift and no orbital term. It has no vibrations either. Nuclear spins, moments and abundances are from EasySpin's table, after Stone (IAEA INDC(NDS)-0658 and 0650).", "lab_check": "For nuclei other than transition-metal guests' own, the method passed its check against 73 measured couplings of 45 centres: HSE06's median error in a coupling's size was 7%, with 65 within 30%. DD-PBE0's was 7%, r²SCAN's 10% and PBEsol's 19%. HSE06's median error in 16 measured quadrupole couplings' sizes was 8%, and 58 of 71 centres had the point group of their source's model. Signs weren't checked, and many of the measured values were read from abstracts or from others' tables. Another 8 measured centres have no finished calculation.", "known_error": "In tests in HSE06 on a few centres, the largest coupling of the atom with the most spin changed by up to 7% in a cell twice as large (5 centres, in SiC, AlN, Si₃N₄ and HfO₂), by up to 3% with a higher cutoff and finer grids (9 centres), and by under 1% when relaxed further (10). In the first two of those tests, weaker couplings changed by up to 11% and 6%. All of those were at the Γ point. For five more centres in smaller cells of InGaZnO₄, In₂O₃ and ZnO, three of them at a mean-value point, the higher cutoff and finer grids changed none by over 4%. In narrower gaps the spin reaches further, and the errors are larger: for Se⁺ in Si, in PBEsol, 512 sites on a mesh changed the nearest Si's coupling by about 20%, and a weaker one by over a factor of two. Each PAW file was tested on a few small radicals or free ions, against all-electron X2C in PySCF in the same functional, with the coupling's operator by our own code. Each isotope below has VASP's error in a for the worst test with s-like spin, and for the worst with pure p or d spin, whose a comes from polarisation alone, where there was such a test. Those errors are percentages of the all-electron HSE06 value, and a positive one lies on the side away from zero. With p or d spin, much of r²SCAN's and PBEsol's difference from HSE06 in a is this error in the core's treatment, so b and the atoms' spins compare the functionals more fairly. The field gradients weren't tested in that way. Quadrupole couplings of B, Zn, Ga, Ge and In may be somewhat off. Searching 61 defects again, with three times the random moves, found a lower state at 7 of their 183 stable charges (4%).", "definitions": "Couplings are for H = S·A·I, with the state's whole spin S, and include the sign of the isotope's magnetic moment. The isotropic part a is the contact term. The axial part b is half of the dipolar principal value of largest size, so an axial tensor has a + 2b along its axis and a − b across it. At g = 2, 28.0 MHz splits a line by 1 mT. Vzz is the electric field gradient's principal value of largest size, and η is |Vxx − Vyy|/|Vzz|. In the methods other than HSE06, b and Vzz are from the principal values whose axes lie nearest to HSE06's. An atom's spin is the net spin, in electrons, of all the space that is nearer to it than to any other atom, so a vacancy's is shared among its neighbours. The parts by angular momentum are those within its PAW sphere, which misses much of a diffuse orbital and can take in some of a neighbour's. Places are in Å from the defect's middle. They and the axes are in the Cartesian frame of the primitive cell below. A small v is a vacancy.", "notes": ["In HSE06 30% of the net spin lies on the half of the cell's atoms that are furthest from the defect and from its main spins, so the cell is too small for this state, and its couplings would be quite different in a real crystal.", "In PBEsol on the mesh a level is partly filled, or a filled one lies above an empty one, so there the state isn't a gapped ground state at this spin.", "The quadrupole coupling of Be may be somewhat too large, through its PAW file.", "In r²SCAN the a of Be is a little rough. "], "structure_in_HSE06": {"in_words": "One B lies on a 4-fold site of Si, with 4 C at 1.60 to 1.91 Å. One Be lies 0.36 Å from a 4-fold site of Si, with 3 C at 1.77 to 1.82 Å. Those two atoms are 3.33 Å apart.", "atoms_as_element_x_y_z_spin": ["B 0.80 1.46 -0.04 0.00", "Be -0.80 -1.46 0.04 0.02", "C -0.57 1.09 -0.77 0.01", "C 0.76 1.53 1.67 0.02", "C 2.19 0.71 -0.69 0.02", "C -0.79 -1.13 1.78 0.04", "C -2.33 -2.02 -0.74 0.06", "C 0.74 -2.01 -0.75 0.10", "C 0.69 3.23 -0.74 0.01"]}, "spin_on_all_atoms_by_element": {"HSE06": {"B": 0.0, "Be": 0.02, "C": 0.96, "Si": 0.02}, "DD-PBE0": {"B": 0.0, "Be": 0.02, "C": 0.94, "Si": 0.04}, "r²SCAN": {"B": 0.0, "Be": 0.01, "C": 0.96, "Si": 0.02}, "PBEsol": {"B": 0.0, "Be": 0.01, "C": 0.9, "Si": 0.08}, "PBEsol on the mesh": {"B": 0.0, "Be": 0.02, "C": 0.88, "Si": 0.09}}, "isotopes": {"¹¹B": {"I": "3/2", "γ/2π_MHz/T": 13.663, "Q_barn": 0.04059, "natural_abundance_percent": 80.1, "tests_on_radicals": {"with s-like spin": {"all_electron_a_in_HSE06_MHz": 375, "VASP's_error_percent": {"HSE06": 1, "r²SCAN": 2, "PBEsol": 4}}, "with pure p spin": {"all_electron_a_in_HSE06_MHz": -22.0, "VASP's_error_percent": {"HSE06": 99, "r²SCAN": -81, "PBEsol": 5}}, "VASP's_error_in_b_in_HSE06_percent": 2}}, "⁹Be": {"I": "3/2", "γ/2π_MHz/T": -5.983, "Q_barn": 0.0529, "natural_abundance_percent": 100.0, "tests_on_radicals": {"with s-like spin": {"all_electron_a_in_HSE06_MHz": -180, "VASP's_error_percent": {"HSE06": 0, "r²SCAN": -8, "PBEsol": 1}}, "VASP's_error_in_b_in_HSE06_percent": -4}}, "¹³C": {"I": "1/2", "γ/2π_MHz/T": 10.708, "natural_abundance_percent": 1.07, "tests_on_radicals": {"with s-like spin": {"all_electron_a_in_HSE06_MHz": 288, "VASP's_error_percent": {"HSE06": 1, "r²SCAN": 9, "PBEsol": 5}}, "with pure p spin": {"all_electron_a_in_HSE06_MHz": 83.2, "VASP's_error_percent": {"HSE06": 5, "r²SCAN": 40, "PBEsol": 19}}, "VASP's_error_in_b_in_HSE06_percent": 3}}, "²⁹Si": {"I": "1/2", "γ/2π_MHz/T": -8.465, "natural_abundance_percent": 4.6832, "tests_on_radicals": {"with s-like spin": {"all_electron_a_in_HSE06_MHz": -416, "VASP's_error_percent": {"HSE06": 1, "r²SCAN": -5, "PBEsol": 2}}, "with pure p spin": {"all_electron_a_in_HSE06_MHz": -145, "VASP's_error_percent": {"HSE06": 3, "r²SCAN": -15, "PBEsol": 8}}, "VASP's_error_in_b_in_HSE06_percent": -1}}}, "about_the_shells": "No symmetry was imposed on the runs. The approximate point group has those of the crystal's operations that keep the nearby atoms within 0.07 Å (0.2 Å in a flexible network, if its bonds match), and the main spins and their couplings within 15%, in HSE06 or on a mesh if one was run. Spins and tensors are averaged over it, since the supercell and its k-point often have less symmetry than the defect. Where they split like nuclei by more than that, the group found is too low. A shell is the nuclei of one element that lie about as far from the defect's middle and whose principal values match within about 5% of the largest, by symmetry or by chance. Its values are their mean, and its place, neighbours and axis are those of one of them. Only the defect's own atoms, those with the most spin and the most strongly coupled are given, and none that lies nearly as close to the defect's image in the next cell. The values are for one frozen structure, whose spin can be gathered on fewer atoms than ESR finds. A real centre that hops or tunnels between like distortions shows their average, and one on another of the host's sites may differ.", "approximate_point_group": "C1", "shells": [{"nucleus": "¹¹B", "count": 1, "role": "the defect's own", "place_Å": "0.80 1.46 -0.04", "from_the_nearest_atom_with_the_most_spin_Å": 3.54, "neighbours": "4 C at 1.60 to 1.91 Å", "spin_on_each_atom": {"HSE06": 0.002, "DD-PBE0": 0.003, "r²SCAN": 0.002, "PBEsol": 0.004, "PBEsol on the mesh": 0.003}, "spin_in_its_sphere_in_HSE06": {"p": 0.002}, "isotropic_a_MHz": {"HSE06": -3.1, "DD-PBE0": -2.75, "r²SCAN": -3.41, "PBEsol": -1.95, "PBEsol on the mesh": -1.88}, "core's_part_of_a_in_HSE06_MHz": -0.48, "axial_b_MHz": {"HSE06": 0.49, "DD-PBE0": 0.51, "r²SCAN": 0.53, "PBEsol": 0.53, "PBEsol on the mesh": 0.34}, "principal_values_in_HSE06_MHz": [-3.67, -3.51, -2.11], "axis_of_b_in_HSE06": "0.99 0.04 -0.10", "quadrupole_coupling_eQVzz/h_MHz": {"HSE06": 1.76, "DD-PBE0": 1.75, "r²SCAN": 1.79, "PBEsol": 1.71, "PBEsol on the mesh": 1.74}, "η_in_HSE06": 0.21}, {"nucleus": "⁹Be", "count": 1, "role": "the defect's own", "place_Å": "-0.80 -1.46 0.04", "from_the_nearest_atom_with_the_most_spin_Å": 1.82, "neighbours": "3 C at 1.77 to 1.82 Å", "spin_on_each_atom": {"HSE06": 0.017, "DD-PBE0": 0.016, "r²SCAN": 0.014, "PBEsol": 0.014, "PBEsol on the mesh": 0.019}, "spin_in_its_sphere_in_HSE06": {"s": -0.001, "p": 0.014}, "isotropic_a_MHz": {"HSE06": 1.68, "DD-PBE0": 1.16, "r²SCAN": 1.36, "PBEsol": 0.59, "PBEsol on the mesh": 0.5}, "axial_b_MHz": {"HSE06": -0.7, "DD-PBE0": -0.59, "r²SCAN": -0.51, "PBEsol": -0.44, "PBEsol on the mesh": -0.46}, "principal_values_in_HSE06_MHz": [2.62, 2.13, 0.28], "axis_of_b_in_HSE06": "0.97 -0.13 -0.21", "quadrupole_coupling_eQVzz/h_MHz": {"HSE06": 2.11, "DD-PBE0": 2.09, "r²SCAN": 2.04, "PBEsol": 2.0, "PBEsol on the mesh": 2.01}, "η_in_HSE06": 0.25}, {"nucleus": "¹³C", "count": 1, "role": "the one with the most spin in HSE06", "place_Å": "0.74 -2.01 -0.75", "neighbours": "1 Be at 1.82 Å and 3 Si at 1.86 to 1.87 Å", "spin_on_each_atom": {"HSE06": 0.096, "DD-PBE0": 0.081, "r²SCAN": 0.073, "PBEsol": 0.06, "PBEsol on the mesh": 0.068}, "spin_in_its_sphere_in_HSE06": {"s": 0.003, "p": 0.058}, "isotropic_a_MHz": {"HSE06": 9.55, "DD-PBE0": 7.25, "r²SCAN": 10.9, "PBEsol": 4.71, "PBEsol on the mesh": 5.99}, "core's_part_of_a_in_HSE06_MHz": -11.8, "axial_b_MHz": {"HSE06": 10.1, "DD-PBE0": 8.56, "r²SCAN": 7.7, "PBEsol": 6.2, "PBEsol on the mesh": 6.12}, "principal_values_in_HSE06_MHz": [29.7, -0.65, -0.4], "axis_of_b_in_HSE06": "0.94 -0.31 -0.12"}, {"nucleus": "¹³C", "count": 1, "place_Å": "-2.33 -2.02 -0.74", "from_the_nearest_atom_with_the_most_spin_Å": 3.07, "neighbours": "1 Be at 1.81 Å and 3 Si at 1.86 Å", "spin_on_each_atom": {"HSE06": 0.058, "DD-PBE0": 0.051, "r²SCAN": 0.047, "PBEsol": 0.04, "PBEsol on the mesh": 0.048}, "spin_in_its_sphere_in_HSE06": {"s": 0.002, "p": 0.035}, "isotropic_a_MHz": {"HSE06": 5.63, "DD-PBE0": 4.48, "r²SCAN": 7.28, "PBEsol": 3.32, "PBEsol on the mesh": 4.45}, "core's_part_of_a_in_HSE06_MHz": -7.14, "axial_b_MHz": {"HSE06": 6.22, "DD-PBE0": 5.47, "r²SCAN": 5.08, "PBEsol": 4.22, "PBEsol on the mesh": 4.29}, "principal_values_in_HSE06_MHz": [18.1, -0.64, -0.55], "axis_of_b_in_HSE06": "0.98 0.21 0.00"}, {"nucleus": "²⁹Si", "count": 1, "place_Å": "2.23 -1.09 -0.10", "from_the_nearest_atom_with_the_most_spin_Å": 1.86, "neighbours": "4 C at 1.86 to 1.93 Å", "spin_on_each_atom": {"HSE06": 0.002, "DD-PBE0": 0.002, "r²SCAN": 0.001, "PBEsol": 0.003, "PBEsol on the mesh": 0.004}, "spin_in_its_sphere_in_HSE06": {"s": -0.001, "d": 0.004}, "isotropic_a_MHz": {"HSE06": 11.1, "DD-PBE0": 8.61, "r²SCAN": 8.33, "PBEsol": 4.5, "PBEsol on the mesh": 4.74}, "axial_b_MHz": {"HSE06": -0.94, "DD-PBE0": -0.82, "r²SCAN": -0.7, "PBEsol": -0.63, "PBEsol on the mesh": -0.83}, "principal_values_in_HSE06_MHz": [12.3, 11.7, 9.2], "axis_of_b_in_HSE06": "0.94 0.31 0.15"}, {"nucleus": "²⁹Si", "count": 1, "place_Å": "0.73 -3.77 -0.11", "from_the_nearest_atom_with_the_most_spin_Å": 1.87, "neighbours": "4 C at 1.87 to 1.90 Å", "spin_on_each_atom": {"HSE06": 0.001, "DD-PBE0": 0.001, "r²SCAN": 0.001, "PBEsol": 0.002, "PBEsol on the mesh": 0.003}, "spin_in_its_sphere_in_HSE06": {"s": -0.001, "p": -0.001, "d": 0.004}, "isotropic_a_MHz": {"HSE06": 11.2, "DD-PBE0": 8.78, "r²SCAN": 8.39, "PBEsol": 4.94, "PBEsol on the mesh": 4.26}, "axial_b_MHz": {"HSE06": -0.57, "DD-PBE0": -0.5, "r²SCAN": -0.44, "PBEsol": -0.4, "PBEsol on the mesh": -0.3}, "principal_values_in_HSE06_MHz": [11.9, 11.6, 10.0], "axis_of_b_in_HSE06": "0.71 -0.67 0.22"}, {"nucleus": "¹³C", "count": 1, "place_Å": "3.80 -2.00 -0.74", "from_the_nearest_atom_with_the_most_spin_Å": 3.06, "neighbours": "4 Si at 1.89 to 1.93 Å", "spin_on_each_atom": {"HSE06": 0.032, "DD-PBE0": 0.029, "r²SCAN": 0.028, "PBEsol": 0.024, "PBEsol on the mesh": 0.025}, "spin_in_its_sphere_in_HSE06": {"s": 0.001, "p": 0.02}, "isotropic_a_MHz": {"HSE06": 3.08, "DD-PBE0": 2.54, "r²SCAN": 4.82, "PBEsol": 2.02, "PBEsol on the mesh": 2.48}, "core's_part_of_a_in_HSE06_MHz": -4.17, "axial_b_MHz": {"HSE06": 3.63, "DD-PBE0": 3.27, "r²SCAN": 3.12, "PBEsol": 2.63, "PBEsol on the mesh": 2.19}, "principal_values_in_HSE06_MHz": [10.3, -0.58, -0.52], "axis_of_b_in_HSE06": "0.98 -0.13 -0.13"}, {"nucleus": "²⁹Si", "count": 1, "place_Å": "0.73 -2.01 -2.60", "from_the_nearest_atom_with_the_most_spin_Å": 1.86, "neighbours": "4 C at 1.86 to 1.90 Å", "spin_on_each_atom": {"HSE06": -0.001, "DD-PBE0": 0.0, "r²SCAN": 0.0, "PBEsol": 0.001, "PBEsol on the mesh": 0.002}, "spin_in_its_sphere_in_HSE06": {"s": -0.001, "p": -0.002, "d": 0.003}, "isotropic_a_MHz": {"HSE06": 9.43, "DD-PBE0": 7.61, "r²SCAN": 7.86, "PBEsol": 4.72, "PBEsol on the mesh": 4.74}, "axial_b_MHz": {"HSE06": -0.11, "DD-PBE0": -0.12, "r²SCAN": -0.14, "PBEsol": -0.16, "PBEsol on the mesh": -0.09}, "principal_values_in_HSE06_MHz": [9.64, 9.44, 9.2]}], "agreement_between_methods": {"about": "Each is against HSE06. The overlap is 1 − Σ|s − s′|/Σ(|s| + |s′|) over all atoms, and is 1 where their spins are the same. The counts and the mean are over the shells above that have a principal value of 5 MHz or more in HSE06, and the mean is of the changes' sizes, in the principal value whose axis lies nearest to that of HSE06's largest.", "DD-PBE0": {"overlap_of_the_atoms'_spins": 0.96, "shells_with_the_same_sign_of_a": "6 of 6", "same_strongest_shell": true, "mean_change_in_the_largest_principal_value_percent": 18}, "r²SCAN": {"overlap_of_the_atoms'_spins": 0.94, "shells_with_the_same_sign_of_a": "6 of 6", "same_strongest_shell": true, "mean_change_in_the_largest_principal_value_percent": 15}, "PBEsol": {"overlap_of_the_atoms'_spins": 0.89, "shells_with_the_same_sign_of_a": "6 of 6", "same_strongest_shell": true, "mean_change_in_the_largest_principal_value_percent": 45}}, "host_crystal": {"space_group": "P6_3mc", "primitive_cell_Å": ["3.0779 0.0000 0.0000", "-1.5390 2.6655 0.0000", "0.0000 0.0000 10.0772"], "supercell_matrix": [[0, 4, 0], [2, -1, -1], [-5, -2, 0]], "nearest_image_Å": 12.3}, "run_times": ["a rough start in PBEsol or PBEsol+U, an HSE06 relaxation, and the couplings in HSE06 and then in the three other methods, and in PBEsol on a mesh, in VASP (160 atoms): 12,398 s on 16 vCPUs (Intel Xeon)."]}